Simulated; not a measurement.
{"formula": "Gd2CoSiI2", "space_group": "P3m1", "property": "plasma frequency and Fermi velocity", "method": {"name": "r²SCAN+rVV10", "program": "The DFT code and BoltzTraP2 26.3.1", "known_error": "In our tests on 28 metals, its plasma frequencies missed the measured ones by 13% in the median and were mostly too high, most of all in the magnets Fe and FeSn, at 1.7 and 2.6 times the measured."}, "notes": ["BoltzTraP2 interpolated the bands from 362 irreducible k-points. The sums over the Fermi surface are at 300 K, without spin–orbit coupling. The plasma frequency is Drude's, unscreened. All electrons are taken to have one mean free path λ, which isn't calculated. Correlations that make electrons heavier are left out.", "These are the figures of the magnetic order that is given, and can change much with that order.", "The remaining notes are on the crystal's structure and ground state.", "Without a U, r²SCAN+rVV10 can turn an insulating oxide or halide with moments into a metal.", "r²SCAN+rVV10 can give a metal moments that are too large, or that the real one lacks, and can choose the wrong order."], "caution": "Some of these results are doubtful; see the notes after them.", "values": {"plasma_frequency_eV": 2.06, "rms_fermi_velocity_1e5_m_per_s": 3.93, "resistivity_times_mean_free_path_1e-16_ohm_m2": 49.3, "lowest_plasma_frequency_eV": 0.09, "highest_plasma_frequency_eV": 2.52, "resistivity_times_mean_free_path_along_best_axis_1e-16_ohm_m2": 32.9, "resistivity_times_mean_free_path_along_worst_axis_1e-16_ohm_m2": null, "spin_polarisation_of_current_percent": -18}, "structure": {"cell": {"a": 4.027, "c": 11.578}, "sites": [["Gd", "1a", 0, 0, 0], ["Gd", "1a", 0, 0, 0.3308], ["Co", "1b", "1/3", "2/3", 0.162], ["Si", "1c", "2/3", "1/3", 0.1688], ["I", "1b", "1/3", "2/3", 0.5156], ["I", "1c", "2/3", "1/3", 0.8158]], "relaxed_in": "r²SCAN+rVV10", "starting_structure": "a calculated one from the Open Quantum Materials Database"}, "ground_state": {"method": "r²SCAN+rVV10", "program": "dft", "energy_above_hull_meV_per_atom": 0, "magnetic_order": "ferrimagnetic", "kind_of_order_is_decided_in_this_method": false}, "notes_on_the_results": {"notes": ["The plasma frequency is 2.52 eV in the ab plane and 0.09 along c, with a root mean square of 2.06.", "The resistivity times λ is 32.9 × 10⁻¹⁶ Ω m² in the ab plane and 20000 along c, with a harmonic mean of 49.3. A product of over 999 isn't given as a value, since it is only rough, and the k-mesh's noise can make it far too low.", "The mean plasma frequency is 1.32 eV for the majority spin and 1.58 eV for the minority spin, which add in squares. In these sums the two spins have 0.20 and 0.08 states per eV and atom, with root-mean-square velocities of 2.97 and 5.72 × 10⁵ m/s. With one relaxation time, the current's spin polarisation is 18%, in favour of the minority spin.", "A plasma frequency under 0.2 eV may be mostly the k-mesh's noise.", "The remaining notes are on the crystal's structure and ground state.", "The magnetic order is undecided, since the lowest states are too close to rank with confidence."]}, "run_times": {"this_property": ["r²SCAN+rVV10 single point with band energies, 5 runs (6 atoms, 576 k-points, spin-polarised): from 24 s (bands at 69 k-points) to 46 s (bands at 320 k-points) on 16 vCPUs (Intel Xeon), summing to 3.1 min.", "BoltzTraP2, band interpolation and Boltzmann transport, 3 runs (6 atoms, 4 bands): from 3 s (69 irreducible k-points) to 4 s (362 irreducible k-points) on 4 vCPUs (AMD EPYC), summing to 10 s.", "Together these used 51 vCPU-minutes."]}}